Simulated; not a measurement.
{"formula": "TbN", "space_group": "Fm-3m", "property": "Seebeck coefficient against doping and temperature", "of": {"carriers": "electrons"}, "method": {"name": "Boltzmann equation at a constant relaxation time, on r²SCAN's bands with spin–orbit coupling", "program": "VASP 6.6.1 and BoltzTraP2 26.3.1", "known_error": "In our tests on 18 doped crystals with gaps under 1 eV in r²SCAN, it missed 76 measured coefficients by 24 μV/K in the median, and nine in ten by under 100."}, "notes": ["The bands are VASP's, with its own PAW files, since our DFT code can't give spin–orbit coupling with the PAW files that we made to hold 4f in the core. So their gap without the coupling can differ from the ground state's.", "BoltzTraP2 interpolated the bands from 183 k-points that symmetry leaves distinct, and misses further points near the edges by about 1 meV.", "The undoped values hang on the gap, and the coefficient above all on the assumption that electrons and holes have the same relaxation time. At 300 K they hold only for a perfect crystal, since a real one's defects can outnumber so few carriers.", "Each mass is that of one parabolic band with as many electrons and the same conductivity or Seebeck coefficient. Those are of the electrons alone, and count the undoped crystal's own among them.", "While one sign of carrier conducts, the coefficient depends on how the relaxation time changes with energy, and not on its length. The second set of values has scattering in proportion to the density of states, which in doped crystals missed measurements by more, nearly always falling short, and sometimes had the wrong sign.", "The highest power factor is sought among the dopings of 10¹⁷ to 10²¹ per cm³ that give the coefficient the carriers' own sign, and leave the Fermi level within 0.5 eV of the gap.", "Doping only moves the Fermi level in the static crystal's bands, which is crude at 10²¹ per cm³. Phonon drag and polarons are left out, and whether the crystal can be so doped or so heated isn't calculated.", "The remaining notes are on the crystal's structure and ground state.", "Tb is calculated as trivalent, with its 4f electrons held in the core, so their moment and levels are left out. Its PAW file is pslibrary's, regenerated with an added f projector that was set by agreement with VASP."], "caution": "Some of these results are doubtful; see the notes after them.", "structure": {"cell": {"a": 4.926}, "sites": [["Tb", "4a", 0, 0, 0], ["N", "4b", 0.5, 0.5, 0.5]], "relaxed_in": "r²SCAN", "starting_structure": "a measured one from the Crystallography Open Database"}, "values": {"net_doping_per_cm3": [1e+18, 1e+19, 1e+20, 1e+21], "seebeck_coefficient_microvolt_per_K": {"300 K": [-406, -216, -73, null], "600 K": [-236, -289, -133, null], "900 K": [-128, -193, -175, null]}, "seebeck_coefficient_with_scattering_by_density_of_states_microvolt_per_K": {"300 K": [-351, -166, -40, null], "600 K": [-287, -241, -85, null], "900 K": [-214, -217, -122, null]}, "conductivity_over_relaxation_time_1e18_per_ohm_m_s": {"300 K": [0.16, 1.6, 14, null], "600 K": [0.48, 1.5, 13, null], "900 K": [2.2, 2.7, 12, null]}, "undoped_seebeck_coefficient_microvolt_per_K": {"300 K": -314, "600 K": -180, "900 K": -118}, "undoped_seebeck_coefficient_with_scattering_by_density_of_states_microvolt_per_K": {"300 K": -440, "600 K": -271, "900 K": -212}, "undoped_conductivity_over_relaxation_time_1e18_per_ohm_m_s": {"300 K": 0.0076, "600 K": 0.42, "900 K": 2.2}, "undoped_carriers_of_each_sign_per_cm3": {"300 K": 3.4e+16, "600 K": 2.2e+18, "900 K": 1.2e+19}, "fermi_level_above_the_conduction_band_bottom_eV": {"300 K": [-0.06, 0.01, 0.14, null], "600 K": [-0.12, -0.05, 0.12, null], "900 K": [-0.11, -0.08, 0.08, null]}, "conductivity_mass_in_electron_masses": {"300 K": [0.17, 0.18, 0.21, null], "600 K": [0.2, 0.2, 0.22, null], "900 K": [0.22, 0.22, 0.23, null]}, "seebeck_mass_in_electron_masses": {"300 K": [0.51, 0.51, 0.54, null], "600 K": [0.53, 0.53, 0.56, null], "900 K": [0.56, 0.56, 0.57, null]}, "highest_power_factor_over_relaxation_time_1e10_W_per_m_K2_s": {"300 K": 8.6, "600 K": 23, "900 K": 41}, "doping_at_that_power_factor_per_cm3": {"300 K": 3e+19, "600 K": 9e+19, "900 K": 2e+20}, "seebeck_coefficient_at_that_power_factor_microvolt_per_K": {"300 K": -136, "600 K": -138, "900 K": -131}, "gap_of_these_bands_eV": 0.31}, "ground_state": {"method": "r²SCAN", "program": "our DFT code", "energy_above_hull_meV_per_atom": 0, "magnetic_order_without_4f_moments": "none"}, "notes_on_the_results": {"notes": ["The undoped crystal's own electrons and holes change the coefficient by 10 μV/K or more up to 10¹⁹ per cm³ at 600 K and up to 10¹⁹ at 900 K, and the second set's often at heavier doping and lower temperature too. Those values hang on the gap, and on giving electrons and holes the same relaxation time. r²SCAN usually makes a gap too narrow. In our DFT code and without spin–orbit coupling, HSE06 gives these bands a gap of 0.79 eV.", "The bands have a gap of 0.31 eV, against a gap of 0.36 eV without spin–orbit coupling. The 4f electrons of Tb are held in the core. That leaves out their moments, which would scatter the carriers, and their levels, which may lie in the gap and trap them.", "Within 0.3 eV of their bottom, the conduction bands have minima at X (3 valleys). Valleys with a barrier of under 15 meV between them count as one.", "A null Seebeck coefficient at one doping is where the Fermi level would lie over 0.5 eV beyond the gap, which wasn't calculated.", "The remaining notes are on the crystal's structure and ground state.", "In r²SCAN, a gap as narrow as this crystal's is often half the real one, or less."]}, "run_times": {"this_property": ["VASP, r²SCAN single point, 2 runs (2 atoms): 12 s (6×6×6 k-mesh, light settings) and 17 s (9×9×9 k-mesh) on 4 vCPUs.", "VASP, r²SCAN single point with band energies (2 atoms, 9×9×9 k-mesh, bands at 146 k-points): 40 s on 4 vCPUs (AMD EPYC).", "VASP, r²SCAN+SOC single point with band energies, 4 runs (2 atoms, 9×9×9 k-mesh): from 85 s (bands at 55 k-points) to 2.8 min (bands at 56 k-points) on 4 vCPUs, summing to 7.9 min.", "BoltzTraP2, band interpolation and Boltzmann transport (2 atoms, 4 bands, 183 irreducible k-points): 24 s on 4 vCPUs (AMD EPYC).", "BoltzTraP2, band interpolation and search for valleys (2 atoms, 4 bands, 183 irreducible k-points): 30 s on 4 vCPUs (AMD EPYC).", "Together these used 40 vCPU-minutes."]}}